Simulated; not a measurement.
{"formula": "Nb", "space_group": "Im-3m", "property": "the elastic constants, and the bulk, shear and Young's moduli", "method": {"name": "small strains, starting from the crystal as relaxed in MS2", "program": "VASP 6.6.1", "run_in": "MS2", "as_run": ["VASP strained the relaxed crystal, in MS2."], "in_general": "The cell is strained slightly along each independent direction, its atoms are relaxed, and the elastic constants are read from the stresses, in the ground state's own method and magnetic order. The moduli are Hill's means for a dense polycrystal at 0 K. They say how a perfect crystal gives at first, and nothing of when it yields or breaks. Our DFT code, VASP or ABINIT gives the forces and stresses, and our own scripts fit the constants to them. Outside our DFT code they also relax the atoms, and they correct VASP's stress for its cutoff."}, "notes": ["VASP strained the relaxed crystal, in MS2."], "caution": "Some of these results are doubtful; see the notes after them.", "values": {"bulk_modulus_in_GPa": 180, "shear_modulus_in_GPa": 25, "Young's_modulus_in_GPa": 72}, "structure": {"cell": {"a": 3.29}, "sites": [["Nb", "2a", 0, 0, 0]], "relaxed_in": "MS2", "starting_structure": "a measured one from the Crystallography Open Database"}, "notes_on_the_results": {"notes": ["Elastic constants in GPa (atoms relaxed under strains of about 2%): C₁₁ = 256, C₁₂ = 141, C₄₄ = 13.3.", "A polycrystal, by Hill's mean: bulk modulus 180 GPa, shear modulus 25.1 GPa, Young's modulus 71.8 GPa, Poisson's ratio 0.43. The crystal is so anisotropic that the mean is only a rough guide, since Reuss's and Voigt's bounds put the shear modulus between 19.2 and 31.0 GPa."]}, "run_times": {"this_calculation": ["The learned potential PET-OMat, finite-difference Hessian to precondition DFT's relaxation, 2 runs (1 atom): 1 s each on 4 vCPUs (Intel Xeon).", "VASP, MS2 relaxation in a fixed cell for the elastic constants, 2 runs (1 atom, 29×29×29 k-mesh, 1 step): 3.0 to 3.2 min each on 16 vCPUs (Intel Xeon).", "Together these used 98 vCPU-minutes."]}}